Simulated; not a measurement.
{"formula": "Rb2Y2PaSe6", "space_group": "C2/m", "property": "orbital make-up of the electronic states", "method": {"name": "r²SCAN+rVV10, with Löwdin's projections of the states", "program": "our DFT code", "known_error": "In our tests on 61 crystals, our DFT code and VASP agreed within 0.05 eV on a centre and 1 point on a share nine times in ten, but another choice of orbitals often changes a share by 10 to 60% of itself, and typically moves a centre by 0.1 eV, or by 0.3 for an early metal's d and 0.7 for a metal's p."}, "notes": ["Our DFT code projects the states on free atoms' orbitals, made orthogonal by Löwdin's method, and our own script averages over energy, so counts and shares are approximate.", "A shell's centre is the mean energy of the middle 80% of its filled states, over all its element's atoms, and its marks are the means around their 10% and 90% points. Its count includes its share of the bonds, so a formally empty shell has one too.", "Energies are from the valence-band top, and states are counted down to −12 eV, or −17 for Rb 4p, Y 4d, Pa 6d and Se 4p. A shell may have gaps between its marks, so its centre is a mean and needn't be a level. Weight in a distant band can pull a mark far out, and the centre too.", "In reality the 5f states of Pa are much changed by spin–orbit coupling and by correlation, which are left out, so their figures are only a rough guide.", "The shares of the highest filled and the lowest empty state are means over any states that are degenerate with them. Those within 0.3 eV can differ, since a flatter band nearby can outweigh that state.", "The rest of the states lies in shells that aren't named, such as most elements' outer s, or in no orbital, as between the atoms. Most metals' empty p shells aren't projected on, so their neighbours' counts and shares take in part of that weight.", "The d shells of Y and Pa are wide enough to take in part of the neighbours' states, so their weight in the filled states can be too high.", "These states are calculated without spin–orbit coupling, which would split Rb 4p and Se 4p.", "The remaining notes are on the crystal's structure and ground state.", "Few compounds of Pa have been made, so a missing competing phase is likelier than usual.", "A partly filled 5f shell has several states in r²SCAN, and a calculation can end in one that is up to 0.1 eV per atom above the lowest, with another gap and another ranking of the magnetic orders.", "r²SCAN puts the filled 5f levels of protactinium too high and the empty ones too low, so the real gap may be much wider than r²SCAN's.", "With spin–orbit coupling a gap in r²SCAN+rVV10 is usually too narrow, so it needn't be nearer the real one than the gap without.", "r²SCAN+rVV10 can choose the wrong magnetic order, or give one to a crystal that really has none."], "caution": "The crystal's structure or ground state is in some doubt; see the notes after the results.", "values": {"filled_shells": {"Rb 4p": {"electrons_per_atom": 6.0, "centre_eV": -11.94, "lower_mark_eV": -12.3, "upper_mark_eV": -11.8}, "Y 4d": {"electrons_per_atom": 1.7, "centre_eV": null, "lower_mark_eV": null, "upper_mark_eV": -2.6}, "Pa 6d": {"electrons_per_atom": 2.4, "centre_eV": null, "lower_mark_eV": null, "upper_mark_eV": -2.9}, "Pa 5f": {"electrons_per_atom": 1.8, "centre_eV": -1.06, "lower_mark_eV": -3.0, "upper_mark_eV": 0.0}, "Se 4p": {"electrons_per_atom": 4.7, "centre_eV": -3.07, "lower_mark_eV": -4.2, "upper_mark_eV": -2.1}}, "shares_within_0.3_eV_of_the_valence_band_top_percent": {"Pa 5f": 97, "Y 4d": 1, "Se 4p": 1, "the rest": 1}, "shares_within_0.3_eV_of_the_conduction_band_bottom_percent": {"Pa 5f": 49, "Y 4d": 30, "Pa 6d": 8, "Se 4p": 7, "the rest": 6}, "shares_of_the_highest_filled_state_percent": {"Pa 5f": 100}, "shares_of_the_lowest_empty_state_percent": {"Y 4d": 48, "Pa 6d": 28, "Se 4p": 11, "the rest": 12}, "other_spins_edge_below_the_valence_band_top_eV": 1.73, "other_spins_edge_above_the_conduction_band_bottom_eV": 0.1, "top_and_bottom_have_opposite_spins": false}, "structure": {"cell": {"a": 7.218, "b": 12.504, "c": 8.401, "beta": 106.77}, "sites": [["Rb", "4g", 0, 0.1675, 0], ["Y", "4h", 0, 0.3335, 0.5], ["Pa", "2c", 0, 0, 0.5], ["Se", "4i", 0.2673, 0, 0.305], ["Se", "8j", 0.2317, 0.1662, 0.6952]], "relaxed_in": "r²SCAN+rVV10", "starting_structure": "a calculated one from the Alexandria database"}, "ground_state": {"method": "r²SCAN+rVV10", "program": "our DFT code", "energy_above_hull_meV_per_atom": 3, "magnetic_order": "ferromagnetic", "kind_of_order_is_decided_in_this_method": false}, "notes_on_the_results": {"notes": ["Part of Y 4d lies far down, among the s bands, which pull its lower mark down to −11.8 eV, and can pull its centre too, which comes out at −4.04 eV, so neither is given as a value.", "Part of Pa 6d lies far down, among the s bands, which pull its lower mark down to −13.3 eV, and can pull its centre too, which comes out at −4.88 eV, so neither is given as a value.", "The highest energy at which Rb 4p holds most of the states is −11.67 eV, and the next band begins 6.85 eV above that.", "The remaining notes are on the crystal's structure and ground state.", "The ground state's moments on protactinium are the spins alone, without the orbital moments that spin–orbit coupling brings. The real moments on protactinium, and their order, may be quite different, or they may vanish.", "The magnetic order is undecided, since the lowest states are too close to rank with confidence. The spins lie 7.2 Å or more apart and hardly couple, so they would be paramagnetic at all but the lowest temperatures."]}, "run_times": {"this_property": ["Our DFT code, r²SCAN+rVV10 single point with density of states (11 atoms, 100 k-points, 567-point k-mesh for the density of states, spin-polarised): 56 s on 16 vCPUs (AMD EPYC)."]}}